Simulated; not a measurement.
{"formula": "Ho3Au3Sb4", "space_group": "I-43d", "property": "effective masses", "method": {"name": "r²SCAN without spin–orbit coupling or phonons, as the bare bands' conductivity masses, averaged over each edge's carriers at 300 K", "program": "Our DFT code and BoltzTraP2 26.3.1", "known_error": "We have no test with 4f electrons in the core, and in our tests against HSE06 with spin–orbit coupling, r²SCAN's mean masses were 8% off for the electrons of 12 semiconductors and 13% off for the holes of nine, which were mostly too light."}, "notes": ["The distance to the next band is the least at one k-point, among the states within 0.1 eV of the edge.", "Spin–orbit coupling on its heavy atoms can change the masses markedly.", "Real 4f levels, which are left out, can lie within the gap, and then take the place of a band edge.", "Coordinates of k are in the reciprocal axes of the conventional cell.", "The remaining notes are on the crystal's structure and ground state.", "Ho is calculated as trivalent, with its 4f electrons held in the core, so their moment and levels are left out. Its PAW file is pslibrary's, regenerated with an added f projector that was set by agreement with VASP.", "The ground state's values with spin–orbit coupling are our DFT code's without it, plus the changes that VASP finds in r²SCAN, since our DFT code can't add it with our PAW files that hold 4f electrons in the core."], "caution": "The crystal's structure or ground state is in some doubt; see the notes after the results.", "structure": {"cell": {"a": 9.854}, "sites": [["Ho", "12a", 0.375, 0, 0.25], ["Au", "12b", 0.875, 0, 0.25], ["Sb", "16c", 0.0878, 0.0878, 0.0878]], "relaxed_in": "r²SCAN", "starting_structure": "a calculated one from the Materials Project"}, "values": {"electron_mass_mₑ": 0.29, "electron_density_of_states_mass_mₑ": 0.47, "effective_density_of_conduction_states_at_300_K_per_cm3": 8e+18, "conduction_bottom_at": "Γ", "distance_to_the_next_conduction_band_eV": 0.0, "hole_mass_mₑ": 1.0, "hole_density_of_states_mass_mₑ": 4.6, "effective_density_of_valence_states_at_300_K_per_cm3": 2.5e+20, "valence_top_at": "near k = (0.29, 0.29, 0)", "distance_to_the_next_valence_band_eV": 0.0}, "ground_state": {"method": "r²SCAN", "program": "our DFT code", "energy_above_hull_meV_per_atom": 0, "magnetic_order_without_4f_moments": "none"}, "notes_on_the_results": {"notes": ["Two bands meet at the conduction bottom, to within 5 meV.", "The remaining notes are on the crystal's structure and ground state.", "Without spin–orbit coupling, a narrow gap in r²SCAN of a compound of Sb, Te, Hg or Tl can be too wide as well as too narrow."]}, "run_times": {"this_property": ["Our DFT code, r²SCAN single point with band energies, 2 runs (20 atoms, 4×4×4 k-mesh): 21 s (bands at 1 k-point) and 34 s (bands at 10 k-points) on 4 vCPUs (AMD EPYC).", "Our DFT code, r²SCAN single point with band energies, 6 runs (20 atoms, 4×4×4 k-mesh): from 38 s (bands at 65 k-points) to 2.1 min (bands at 320 k-points) on 16 vCPUs (AMD EPYC), summing to 8.0 min.", "BoltzTraP2, band interpolation and Boltzmann transport (20 atoms, 6 bands, 487 irreducible k-points): 7 s on 4 vCPUs (AMD EPYC).", "Together these used 2.2 vCPU-hours."]}}